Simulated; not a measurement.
{"formula": "Mg5SnBr12", "space_group": "C2/m", "property": "Bader charges", "method": {"name": "r²SCAN+rVV10, with Bader's analysis of the density", "program": "our DFT code", "known_error": "In our tests on over 100 crystals, our DFT code's and VASP's mean charges of an element differed by 0.01 e in the median, and by about 0.3 e at most, in perchlorates, where our DFT code's match a calculation with all the electrons."}, "notes": ["Sites are numbered by element in the order of the structure's list, and are given only where an element's atoms differ by 0.05 e or more.", "A Bader charge is not an oxidation state: in a salt it's usually smaller, and in an alloy it also counts how the atoms share the space.", "Our own script averages the atoms' charges, and gives any maximum of the density on a bond between two like atoms of a non-metal or metalloid to those atoms.", "The values leave out spin–orbit coupling.", "The remaining notes are on the crystal's structure and ground state.", "The gap of a halide in r²SCAN+rVV10 is typically 25 to 35% too narrow, by our tests."], "values": {"mean_charges_e": {"Mg": 1.71, "Sn": 1.17, "Br": -0.81}, "charges_of_unlike_sites_e": {"Br1": -0.77, "Br2": -0.86, "Br3": -0.86, "Br4": -0.77}, "mean_basin_volumes_Å3": {"Mg": 6.0, "Sn": 22.2, "Br": 37.2}}, "structure": {"cell": {"a": 6.782, "b": 11.747, "c": 12.746, "beta": 100.22}, "sites": [["Mg", "2a", 0, 0, 0], ["Mg", "4g", 0, 0.3336, 0], ["Mg", "4h", 0, 0.1667, 0.5], ["Sn", "2d", 0, 0.5, 0.5], ["Br", "4i", 0.1761, 0, 0.6256], ["Br", "4i", 0.3732, 0, 0.1182], ["Br", "8j", 0.1281, 0.1664, 0.8836], ["Br", "8j", 0.2248, 0.3171, 0.6256]], "relaxed_in": "r²SCAN+rVV10", "starting_structure": "a calculated one from the Alexandria database"}, "ground_state": {"method": "r²SCAN+rVV10", "program": "our DFT code", "energy_above_hull_meV_per_atom": 22, "magnetic_order": "none"}, "run_times": {"this_property": ["Our DFT code, r²SCAN+rVV10 single point with Bader charges (18 atoms, 105 k-points): 19 s on 16 vCPUs (Intel Xeon)."]}}